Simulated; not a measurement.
{"series": "Loss of iPrCp from M(iPrCp)2 as a radical, in the gas", "what_changes": "the central atom, M", "about": "These values are gathered from the members' own records, and the series may have further members that aren't given here. A pair of members is compared in the methods that have both. The methods disagree on it if two put it in opposite orders, each by more than any stated margin, and it's otherwise too close to tell if one is within that margin. Signs are counted likewise. A percentage is null where the mean size is within the margin. Agreement between methods doesn't show that they're right.", "quantities": [{"quantity": "the reaction's enthalpy at 298 K, in kJ/mol", "methods_and_checks": [{"for": ["Mg(iPrCp)2", "Sr(iPrCp)2", "Ba(iPrCp)2", "Zn(iPrCp)2", "Ge(iPrCp)2", "Sn(iPrCp)2"], "about": "Single points, in Gaussian bases, on PBE0-D3(BJ) structures, with shared vibrational and spin–orbit terms. CCSD(T) is in a triple-zeta basis, with MP2's correction to quadruple zeta. A member may never have been made. The check that follows covers only the members that are marked as within it. On 36 measured main-group bond enthalpies (nearly all to H, halogens or alkyls, and none of them to Ga or In), ωB97M-V is off by a mean of 10 kJ/mol (3.1%), and passes the marks that were set beforehand."}, {"for": ["Mn(iPrCp)2", "Fe(iPrCp)2", "Ru(iPrCp)2", "Co(iPrCp)2", "Ni(iPrCp)2", "Pd(iPrCp)2", "Pt(iPrCp)2", "Cu(iPrCp)2"], "about": "Single points, in Gaussian bases, on PBE0-D3(BJ) structures, with shared vibrational and spin–orbit terms. CCSD(T) is in a triple-zeta basis, with MP2's correction to quadruple zeta. A member may never have been made. The check that follows covers only the members that are marked as within it. On 30 measured transition metals' bond enthalpies (nearly all to F, Cl or methyl, and none of them to Zr or Hf), ωB97M-V is off by a mean of 18 kJ/mol (4.8%), and passes the marks that were set beforehand."}], "members": [{"member": "Mg(iPrCp)2", "ωB97M-V": 344.8, "PBE0-D3(BJ)": 323.3, "r²SCAN-D4": 317.8, "ωB97M(2)": 330.8, "CCSD(T)": 340.0}, {"member": "Sr(iPrCp)2", "ωB97M-V": 381.7, "PBE0-D3(BJ)": 359.0, "r²SCAN-D4": 355.0, "ωB97M(2)": 371.2, "CCSD(T)": 380.3}, {"member": "Ba(iPrCp)2", "ωB97M-V": 384.9, "PBE0-D3(BJ)": 360.8, "r²SCAN-D4": 356.8, "ωB97M(2)": 374.2, "CCSD(T)": 370.1}, {"member": "Mn(iPrCp)2", "note": "Without the double hybrid the functionals' values of the reaction energy still span 56 kJ/mol, and no CCSD(T) decides between them. The methods disagree on the spin of Mn(iPrCp)2: the sextet is lower in PBE0-D3(BJ). Every value is for the doublet. Its own record has more doubts.", "ωB97M-V": 309.9, "PBE0-D3(BJ)": 254.2, "r²SCAN-D4": 294.3, "ωB97M(2)": 406.1}, {"member": "Fe(iPrCp)2", "note": "ωB97M-V's reaction energy is 70 kJ/mol below CCSD(T)'s 514 (both electronic), so the main value is unsure. In ωB97M-V the quartet of Fe(iPrCp) is only 9 kJ/mol higher, which is too little to be sure of its spin. Its own record has more doubts.", "ωB97M-V": 427.9, "PBE0-D3(BJ)": 385.3, "r²SCAN-D4": 451.2, "ωB97M(2)": 629.9, "CCSD(T)": 498.1}, {"member": "Ru(iPrCp)2", "note": "ωB97M-V's reaction energy is 33 kJ/mol below CCSD(T)'s 635 (both electronic), so the main value is unsure. Its own record has more doubts.", "ωB97M-V": 582.5, "PBE0-D3(BJ)": 575.6, "r²SCAN-D4": 570.7, "ωB97M(2)": 633.3, "CCSD(T)": 615.8}, {"member": "Co(iPrCp)2", "note": "The reaction energy by ωB97M(2) lies 78 kJ/mol outside the range of ωB97M-V, PBE0-D3(BJ) and r²SCAN-D4. Either side may be wrong, as where one determinant describes a species badly. In ωB97M-V the quartet of Co(iPrCp)2 is only 19 kJ/mol higher, which is too little to be sure of its spin.", "ωB97M-V": 356.4, "PBE0-D3(BJ)": 351.3, "r²SCAN-D4": 392.6, "ωB97M(2)": 470.9}, {"member": "Ni(iPrCp)2", "ωB97M-V": 340.6, "PBE0-D3(BJ)": 346.1, "r²SCAN-D4": 374.1, "ωB97M(2)": 373.7}, {"member": "Pd(iPrCp)2", "note": "The methods disagree on the spin of Pd(iPrCp)2: the singlet is lower in ωB97M(2). Every value is for the triplet.", "ωB97M-V": 239.2, "PBE0-D3(BJ)": 248.1, "r²SCAN-D4": 262.2, "ωB97M(2)": 271.4}, {"member": "Pt(iPrCp)2", "ωB97M-V": 343.1, "PBE0-D3(BJ)": 327.4, "r²SCAN-D4": 312.4, "ωB97M(2)": 377.7, "CCSD(T)": 350.4}, {"member": "Cu(iPrCp)2", "note": "Without the double hybrid the functionals' values of the reaction energy still span 58 kJ/mol, and no CCSD(T) decides between them.", "ωB97M-V": 193.7, "PBE0-D3(BJ)": 217.0, "r²SCAN-D4": 252.1, "ωB97M(2)": 224.2}, {"member": "Zn(iPrCp)2", "ωB97M-V": 249.9, "PBE0-D3(BJ)": 241.7, "r²SCAN-D4": 233.0, "ωB97M(2)": 254.7, "CCSD(T)": 266.1}, {"member": "Ge(iPrCp)2", "ωB97M-V": 266.4, "PBE0-D3(BJ)": 263.0, "r²SCAN-D4": 248.4, "ωB97M(2)": 279.9, "CCSD(T)": 271.7}, {"member": "Sn(iPrCp)2", "ωB97M-V": 266.7, "PBE0-D3(BJ)": 261.2, "r²SCAN-D4": 250.0, "ωB97M(2)": 283.8, "CCSD(T)": 279.0}], "agreement": {"margin": 4.0, "all methods": {"on_each_member's_sign": {"agree": 14, "disagree": 0}, "on_each_pair's_order": {"agree": 66, "disagree": 18, "too_close_to_tell": 7}}, "PBE0-D3(BJ) against ωB97M-V": {"on_each_member's_sign": {"agree": 14, "disagree": 0}, "on_each_pair's_order": {"agree": 83, "disagree": 4, "too_close_to_tell": 4}, "mean_difference": -12.4, "mean_absolute_difference_as_percent_of_the_mean_size": 5.3, "mean_absolute_difference_in_changes_between_members_as_percent_of_their_mean_size": 21.7}, "r²SCAN-D4 against ωB97M-V": {"on_each_member's_sign": {"agree": 14, "disagree": 0}, "on_each_pair's_order": {"agree": 76, "disagree": 9, "too_close_to_tell": 6}, "mean_difference": -1.22, "mean_absolute_difference_as_percent_of_the_mean_size": 7.8, "mean_absolute_difference_in_changes_between_members_as_percent_of_their_mean_size": 30.7}, "ωB97M(2) against ωB97M-V": {"on_each_member's_sign": {"agree": 14, "disagree": 0}, "on_each_pair's_order": {"agree": 73, "disagree": 10, "too_close_to_tell": 8}, "mean_difference": 42.4, "mean_absolute_difference_as_percent_of_the_mean_size": 14.2, "mean_absolute_difference_in_changes_between_members_as_percent_of_their_mean_size": 57.9}, "CCSD(T) against ωB97M-V": {"on_each_member's_sign": {"agree": 9, "disagree": 0}, "on_each_pair's_order": {"agree": 33, "disagree": 0, "too_close_to_tell": 3}, "mean_difference": 13.7, "mean_absolute_difference_as_percent_of_the_mean_size": 5.1, "mean_absolute_difference_in_changes_between_members_as_percent_of_their_mean_size": 23.8}}}]}